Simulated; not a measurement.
{"formula": "Sr2MgRhO6", "space_group": "I4/m", "property": "magnetocrystalline anisotropy and orbital moments", "method": {"name": "r²SCAN with spin–orbit coupling, in the projected form, by second variation", "program": "dft", "known_error": "Our tests hardly cover such a crystal, and so don't give its error. r²SCAN has no unique form for spins that can tilt. On 60 random magnets with small cells, in the DFT code but with older PAW data and coarser k-meshes, the spin–orbit part in its multicollinear form, which we trust less, differed from the projected form's by a median of 21%, and had the other sign for 6. In the projected form, second variation came within 10% of self-consistent runs for 56 of the 58 of those that had both."}, "notes": ["These values belong to the calculated collinear order, which may well not be the real one, and another order would have others.", "With 4d and 5d ions we have set three insulators against measurements, whose sizes are uncertain by a factor of two or three. For SrRu₂O₆ and NaOsO₃ r²SCAN gave the measured easy axis, but a smaller size, by up to about five times, or fifteen with canting left out. For (NH₄)₂ReF₆, with rubidium standing in for its ammonium, it gave about twice the size that a powder's susceptibility suggests, and the other sign.", "The anisotropy is for 0 K, and includes the dipolar energy. We haven't tested the orbital moments against measurements.", "An element's sites are numbered as they come in the structure.", "The remaining notes are on the crystal's structure and ground state.", "r²SCAN can choose the wrong magnetic order, or give one to a crystal that really has none."], "caution": "The crystal's structure or ground state is in some doubt; see the notes after the results.", "values": {"anisotropy_constant_MJ_per_m3": 0.48, "anisotropy_energy_meV_per_magnetic_atom": 0.36, "easy_axis": "c", "direction_is_clear_of_the_known_error": null, "orbital_moments_μB": {"spins along c": {"Rh": 0.008, "O1": -0.003, "O2": 0.01}, "spins along a": {"Rh": 0.009, "O1": 0.009, "O2": 0.004}}}, "structure": {"cell": {"a": 5.534, "c": 7.922}, "sites": [["Sr", "4d", 0, 0.5, 0.25], ["Mg", "2a", 0, 0, 0], ["Rh", "2b", 0, 0, 0.5], ["O", "4e", 0, 0, 0.2576], ["O", "8h", 0.2241, 0.2914, 0]], "relaxed_in": "r²SCAN", "starting_structure": "a calculated one from the Alexandria database"}, "ground_state": {"method": "r²SCAN", "program": "dft", "energy_above_hull_meV_per_atom": 0, "magnetic_order": "antiferromagnetic"}, "notes_on_the_results": {"notes": ["In the calculated order, spins are parallel out to 5.53 Å, and opposed in all of the Rh–Rh pairs at 5.57 Å and in none at 7.83 Å. The real crystal's pattern can be another.", "These values may be far off, even in sign, since it is an insulator whose Rh has a d orbital of the minority spin that is 56% full.", "Spin–orbit coupling is added to the collinear state by second variation. In r²SCAN the spin moments within atomic spheres are Rh ±1.21, O1 ±0.14, O2 ±0.19 μB. Without spin–orbit coupling, and on a rough k-mesh, the gap is about 0.3 eV.", "The easy axis comes out as c. Spins at right angles to it, along a, cost 0.362 meV per magnetic atom more, so K = 0.48 MJ/m³.", "In meV per magnetic atom, the energy along a less that along c is made of +0.377 from spin–orbit coupling in second variation and −0.015 from the dipolar fields between the atoms (without a sample's shape). Half the change in each element's spin–orbit energy is Sr +0.006, Mg +0.000, Rh +0.331, O +0.023. That splits what two elements cause together equally between them, and would add up to the first part if second order were exact.", "Orbital moments are means over a site's atoms, projected on orthogonalised (Löwdin) atomic orbitals, in second variation, and positive where parallel to the atom's spin.", "The dipolar part is summed over the spin density of the run without spin–orbit coupling. It leaves out each atom's field on itself, taking an atom to be all the points that lie nearest to it.", "In its projected form, r²SCAN sees the spin density only along the direction that is being tested, so a tilt of the spins away from that direction has no exchange field.", "The finest k-mesh has 512 points, with a smearing of 0.05 eV. The directions are compared by their free energies at that smearing. The PAW data and the cutoff, of 594 eV, are the defaults of the DFT code.", "The remaining notes are on the crystal's structure and ground state.", "Without a U, the gap in r²SCAN of a compound with moments on an open d shell can be several times too narrow.", "The ground state leaves out spin–orbit coupling, which is strong on Rh, and can change or remove the moments, and with them the order and any gap."]}, "run_times": {"this_property": ["r²SCAN single point (20 atoms, 64 k-points, spin-polarised): 14 s on 4 vCPUs (Intel Xeon).", "NumPy and SciPy, dipolar sum over the spin density: 8 s on 4 vCPUs (Intel Xeon).", "r²SCAN single point with force-theorem magnetic anisotropy, continued from the converged state, 2 runs (20 atoms, 64 k-points, spin-polarised): 60 s and 2.3 min (512-point k-mesh for the non-self-consistent bands) on 4 vCPUs (Intel Xeon).", "Together these used 15 vCPU-minutes."]}}